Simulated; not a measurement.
{"material": "amorphous Ge₄₀Te₆₀", "family": "selector and phase-change alloys", "design": {"base": "Ge", "second": "Te", "second_percent": 60, "third": null, "third_percent": 0, "fourth": null, "fourth_percent": 0}, "nominal_atomic_percent": {"Ge": 40.0, "Te": 60.0}, "method": "A learned potential (a NEP) cooled 6 melts of about 100 atoms (starting temperature 1200 K) at 0.7 to 2.1 K/ps, under 0.3 GPa, and another, PET-MAD, annealed them. r²SCAN+rVV10 then relaxed each glass's atoms and volume at 0 K. The melts were cooled under a load, which was chosen to bring six trial glasses near their measured densities. So fast a quench leaves more disorder than a real glass has, and the composition may really crystallise or unmix. VASP then calculated the cells in r²SCAN+rVV10 at one k-point, without spin. A cell counts as relaxed if no force is over 0.15 eV/Å. A learned potential proposes how the ions follow a strain or a field, and directions in which it slides are pinned. That can leave one cell's modulus a fifth too high. The moduli are Voigt's averages, an upper bound. Neighbours are counted within 0.4 Å of the sum of their covalent radii but not across four-membered rings, and their means are over the atoms. The mean bond length averages each kind of bond's median. The formation energy is from the elements' crystals and molecules, whose runs had their own cutoff and k-meshes, with no correction. The electrons' responses are plain r²SCAN's. The spectrum is of independent electrons on a finer mesh, with the empty bands raised by HSE06's shift. Tauc's line is fitted where α is 100,000 to 400,000 per cm. The index is at 1550 nm, from that spectrum alone. The index leaves out the defects' absorption, below the Tauc gap or under 0.25 eV in r²SCAN. A nearly gapless cell's index can be a fifth from the others'.", "check_against_measurements": {"summary": "Against measurements on chalcogenide films and glasses, this method's mean error, and its root-mean-square error in a change, were: density 3% low and 4% (32 cases, and 1 with no value); Young's modulus 14% low and 20% (32 cases); index 7% high and 11% (18 cases); dielectric constant κ 4% high and 24% (8 cases, and 2 with no value); Tauc gap 22% low and 29% (27 cases). Over amorphous materials of all sorts, they were 1% high and 2% for 50 bond lengths, and 1% high and 13% for 53 coordination numbers. Between like materials the Tauc gap did no better than predicting no change. There were too few cases to judge dielectric constant κ. No formation energy or thermal conductivity was compared.", "properties": {"density": {"bar": "met", "least_change_taken_as_resolved": "10%"}, "Young's modulus": {"bar": "missed, with an error in a change of 20%, against a bar of 13% and 44% for predicting no change", "least_change_taken_as_resolved": "22%"}, "refractive index": {"bar": "missed, with an error in a change of 11%, against a bar of 3.5% and 22% for predicting no change", "least_change_taken_as_resolved": "13%"}, "mean bond length": {"bar": "missed, with an error in a change of 2.7% among films, against a bar of 2% and 22% for predicting no change", "least_change_taken_as_resolved": "4%"}, "mean coordination number": {"bar": "missed, with an error in a change of 13% (15% among films), against a bar of 10% and 69% for predicting no change", "least_change_taken_as_resolved": "17%"}}, "failed": {"Tauc gap, between like materials": "an error in a change of 29%, against a bar of 9% and 24% for predicting no change"}}, "density_g_per_cm3": {"mean": 5.505, "standard_error": 0.034, "cells": 6}, "youngs_modulus_gpa": {"mean": 25.065, "standard_error": 0.792, "cells": 6}, "refractive_index": {"mean": 4.795, "standard_error": 0.048, "cells": 4}, "mean_coordination": {"mean": 2.837, "standard_error": 0.018, "cells": 6}, "mean_bond_length_angstrom": {"mean": 2.71, "standard_error": 0.011, "cells": 6}, "formation_energy_ev_per_atom": {"mean": 0.059, "standard_error": 0.003, "cells": 6}, "reuss_lower_bound_on_youngs_modulus_gpa": 23.556, "neighbours": {"Ge": {"Ge": {"number": 0.325, "median_distance_angstrom": 2.546}, "Te": {"number": 3.188, "median_distance_angstrom": 2.709}}, "Te": {"Ge": {"number": 2.125, "median_distance_angstrom": 2.709}, "Te": {"number": 0.261, "median_distance_angstrom": 2.857}}}, "notes_on_the_results": {"remarks": ["5 of the 6 melts showed Bragg peaks at first, and ended amorphous only when cooled again, faster.", "Cell 1 gave no response to a field. Its gap in r²SCAN is under 0.25 eV, which is too narrow for a finite field.", "Cell 3 gave no response to a field. Its gap in r²SCAN is under 0.25 eV, which is too narrow for a finite field.", "Cell 4 gave no response to a field. Its gap in r²SCAN is under 0.25 eV, which is too narrow for a finite field.", "HSE06's highest filled and lowest empty levels at Γ, which may be a defect's, lie 0.27, 0.57, 0.43, 0.32 eV apart in the cells. It puts the six levels on each side of the gap 0.24 eV further apart, on average, than r²SCAN does.", "No Tauc gap is given, since the fitted line ends below the cells' lowest transitions.", "The cells' own indices are 4.896, 4.690, 4.767, 4.846, and those cells' mean density is 5.548 g/cm³.", "These cells' mean spectrum absorbs at the index's wavelength (α is about 100,000 cm⁻¹), so that figure is the real part."]}, "run_times": ["melt and quench on a learned NEP in LAMMPS, and an anneal on PET-MAD-S 1.6, 6 runs (100 atoms): 1,169 to 1,546 s each on 4 vCPUs (AMD EPYC).", "r²SCAN+rVV10 relaxation in VASP, 6 runs (100 atoms): 440 to 2,478 s each on 16 vCPUs (AMD EPYC, Intel Xeon).", "r²SCAN response to a field in VASP, with no result, 3 runs: 59 to 77 s each on 16 vCPUs (Intel Xeon).", "r²SCAN+rVV10 elastic constants in VASP, 6 runs (100 atoms): 859 to 1,202 s each on 16 vCPUs (Intel Xeon).", "HSE06 levels in VASP, 4 runs (100 atoms): 180 to 220 s each on 16 vCPUs (AMD EPYC, Intel Xeon).", "r²SCAN optical spectrum in VASP, 4 runs (100 atoms): 360 to 454 s each on 16 vCPUs (Intel Xeon).", "r²SCAN response to a field in VASP (100 atoms): 2,493 s on 16 vCPUs (Intel Xeon).", "r²SCAN+rVV10 force constants in VASP (100 atoms): 424 s on 16 vCPUs (Intel Xeon)."]}